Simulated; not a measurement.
{"formula": "CuAlSe2", "space_group": "I-42d", "property": "the band gap in LAK, TASK, mTASK or HLE17, semilocal stand-ins for a hybrid", "method": {"name": "a meta-GGA made for gaps, starting from the crystal as relaxed in r²SCAN", "program": "VASP 6.6.1", "settings": {"functional": "TASK"}, "run_in": "TASK", "in_general": "Each meta-GGA is self-consistent on the ground state's structure and magnetic order, without spin–orbit coupling. In our tests against measured gaps, mean errors for s–p semiconductors and wide-gap insulators were: TASK +0.1 and −0.5 eV, mTASK +0.4 and +0.5, LAK −0.2 and −2.4, HLE17 −0.3 and −1.7, and r²SCAN −0.6 and −2.5. All were low for oxides with empty d shells, and TASK averaged −0.7 in oxides and fluorides. VASP gives the levels, and our own scripts find the band edges. Any check in GPAW calls Libxc through a wrapper of our own for LAK and HLE17, and makes some of its PAW files afresh."}, "structure": {"cell": {"a": 5.595, "c": 11.049}, "sites": [["Cu", "4a", 0, 0, 0], ["Al", "4b", 0, 0, 0.5], ["Se", "8d", 0.2526, 0.25, 0.125]], "relaxed_in": "r²SCAN", "starting_structure": "a measured one from the Crystallography Open Database"}, "values": {"band_gap_in_TASK_in_eV": 2.34, "excess_of_the_least_direct_gap_over_the_band_gap_in_TASK_in_eV": 0}, "notes_on_the_results": {"notes": ["Band gap in TASK, by VASP, on the structure that r²SCAN gave: 2.34 eV, direct, at Γ.", "Band gap in r²SCAN itself, by our DFT code in the ground state: 1.50 eV, direct, at Γ."]}, "run_times": {"this_calculation": ["VASP, TASK ground state and band-edge search (8 atoms, 75 k-points): 83 s on 16 vCPUs (Intel Xeon)."]}}